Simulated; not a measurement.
{"formula": "VAsO4", "space_group": "P2_1/c", "property": "refractive index and optical absorption", "method": {"name": "r²SCAN by independent particles, moved to HSE06's gap, without excitons, local fields, phonons or spin–orbit coupling", "program": "dft", "known_error": "We have no test on magnets, and in our tests on 54 other crystals with direct gaps over 1.2 eV, it missed the refractive index measured below the gap by 3% on average."}, "notes": ["The onsets share the error of HSE06's gap. In our tests on seven magnetic oxides of Ti or V, HSE06's gap was 0.9 to 2.2 eV wider than the measured one.", "The remaining notes are on the crystal's structure and ground state.", "r²SCAN can choose the wrong magnetic order, or give one to a crystal that really has none."], "caution": "Some of these results are doubtful; see the notes after them.", "structure": {"cell": {"a": 6.412, "b": 5.961, "c": 7.916, "beta": 113.13}, "sites": [["V", "4e", 0.1331, 0.1082, 0.2118], ["As", "4e", 0.294, 0.6013, 0.1441], ["O", "4e", 0.1134, 0.6705, 0.5701], ["O", "4e", 0.1459, 0.0534, 0.7441], ["O", "4e", 0.2879, 0.4871, 0.9496], ["O", "4e", 0.449, 0.1691, 0.2068]], "relaxed_in": "r²SCAN", "starting_structure": "a calculated one from the Materials Project"}, "values": {"refractive_index_at_long_wavelengths": 1.96, "electronic_permittivity": 3.83, "refractive_index_at_589_nm": 2.02, "refractive_index_at_589_nm_by_polarisation": {"at 8° from a": 1.95, "along b": 2.02, "nearly perpendicular to the ab plane": 2.09}, "birefringence_at_long_wavelengths": 0.113, "birefringence_at_589_nm": 0.139, "abbe_number": 15, "onset_of_direct_absorption_at_1_per_μm_eV": 3.07, "onset_above_band_gap_eV": 0.08, "onset_of_direct_absorption_at_10_per_μm_eV": 3.18, "direct_absorption_at_589_nm_per_μm": 0, "efficiency_of_an_ideal_solar_cell_0.5_μm_thick_by_direct_absorption_percent": 3.8}, "ground_state": {"method": "r²SCAN", "program": "dft", "energy_above_hull_meV_per_atom": 164, "magnetic_order": "ferromagnetic"}, "notes_on_the_results": {"notes": ["Every transition is moved up by 2.15 eV, which makes the least direct gap 3.03 eV, as in HSE06. The band gap in HSE06 is 2.99 eV, and without phonons nothing is absorbed between the two.", "The transition across r²SCAN's least direct gap, at Γ, is forbidden or nearly so: its Kane energy 2|p|²/m is under 0.01 eV. No transition at that point up to 3.0 eV higher has a mean Kane energy of 1 eV.", "The polarisations' onsets lie close together: their spread, from where one reaches 1 per μm to where all do, is 0.04 eV.", "Up to 10 eV, the mean ε₂, smoothed by 0.1 eV, has peaks of 1.8 at 3.3 eV and 4.5 at 8.2 eV.", "Sunlight (AM1.5G) offers 1.9 mA/cm² above the band gap of 2.99 eV, of which a film 500 nm thick on a mirror, with no reflection at its front, absorbs 1.5. With only the radiative loss of a perfect absorber with that gap, a film's efficiency would be 3.8%. That is as uncertain as the absorption near the edge.", "The shift exceeds the gap that it corrects, so the strength of the absorption near the edge is uncertain. Where that absorption is strong, the index is uncertain too, even at long wavelengths. In a magnet one shift for all transitions is crude, and those within an ion's own shell, which colour many such crystals, are missing.", "The remaining notes are on the crystal's structure and ground state.", "Another structure of this formula, one built by analogy with a form of VPO₄, in space group Cmcm, lies 90 meV per atom below the crystal.", "Without a U, the gap in r²SCAN of a compound with moments on an open d shell can be several times too narrow."]}, "run_times": {"this_property": ["HSE06 single point with band energies (24 atoms, 30 k-points, bands at 7 k-points, spin-polarised): 96 s on 16 vCPUs (Intel Xeon).", "r²SCAN single point with independent-particle optics (24 atoms, 160 k-points, 192 bands, k·p interpolation between the k-points, spin-polarised): 2.2 min on 16 vCPUs (Intel Xeon).", "r²SCAN single point with independent-particle optics (24 atoms, 160 k-points, 1 k-point for the optics, 50 empty bands, spin-polarised): 2.0 min on 16 vCPUs (Intel Xeon).", "Together these used 92 vCPU-minutes."]}}